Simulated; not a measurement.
{"formula": "C2H18N18", "space_group": "P-1", "property": "electric field gradients and quadrupole couplings", "method": {"name": "r²SCAN+rVV10", "program": "dft", "known_error": "In our tests on 74 crystals, 83 quadrupole couplings of various elements lay typically 10% from the measured ones, and within 25% four times in five, though small ones can be far off."}, "notes": ["The gradients are for atoms at rest. Vzz is the tensor's principal value of largest size. A coupling is the size of eQVzz/h, for the isotope's tabulated quadrupole moment Q (Stone, IAEA, INDC(NDS)-0833, 2021). A site's number counts its element's sites in the structure's order.", "Our tests had no ²H, and no ¹⁴N in a molecule. Where water or a CH₃, NH₃ or NH₄ group turns, a measured coupling is an average, and can be far smaller.", "The remaining notes are on the crystal's structure and ground state.", "In a crystal of molecules, the gap in r²SCAN+rVV10 was typically 35 to 45% narrower than by G₀W₀ in our tests."], "caution": "Some of these results are doubtful; see the notes after them.", "structure": {"cell": {"a": 4.477, "b": 8.404, "c": 9.209, "alpha": 108.27, "beta": 94.35, "gamma": 104.18}, "sites": [["C", "2i", 0.2381, 0.0536, 0.3868], ["H", "2i", 0.0482, 0.4816, 0.34], ["H", "2i", 0.1125, 0.6847, 0.3414], ["H", "2i", 0.1565, 0.6183, 0.9407], ["H", "2i", 0.2495, 0.8136, 0.0769], ["H", "2i", 0.2422, 0.1539, 0.0006], ["H", "2i", 0.4411, 0.6273, 0.1598], ["H", "2i", 0.4182, 0.4333, 0.1911], ["H", "2i", 0.4298, 0.3671, 0.6565], ["H", "2i", 0.4751, 0.8441, 0.8719], ["N", "2i", 0.0246, 0.2454, 0.3663], ["N", "2i", 0.0413, 0.9805, 0.251], ["N", "2i", 0.0881, 0.8965, 0.7591], ["N", "2i", 0.0957, 0.5598, 0.2739], ["N", "2i", 0.2306, 0.218, 0.4597], ["N", "2i", 0.3365, 0.7147, 0.0182], ["N", "2i", 0.4081, 0.564, 0.2426], ["N", "2i", 0.4086, 0.9581, 0.4361], ["N", "2i", 0.4427, 0.23, 0.0745]], "relaxed_in": "r²SCAN+rVV10", "starting_structure": "a measured one from the Crystallography Open Database"}, "values": {"sites": {"C": {"Vzz_1e21_V_per_m2": -0.63, "asymmetry": 0.81}, "H1": {"Vzz_1e21_V_per_m2": 3.09, "asymmetry": 0.18, "isotope": "2H", "quadrupole_coupling_size_MHz": 0.213, "highest_NQR_line_MHz": 0.17}, "H2": {"Vzz_1e21_V_per_m2": 3.33, "asymmetry": 0.16, "isotope": "2H", "quadrupole_coupling_size_MHz": 0.23, "highest_NQR_line_MHz": 0.182}, "H3": {"Vzz_1e21_V_per_m2": 3.18, "asymmetry": 0.16, "isotope": "2H", "quadrupole_coupling_size_MHz": 0.22, "highest_NQR_line_MHz": 0.174}, "H4": {"Vzz_1e21_V_per_m2": 3.29, "asymmetry": 0.15, "isotope": "2H", "quadrupole_coupling_size_MHz": 0.228, "highest_NQR_line_MHz": 0.179}, "H5": {"Vzz_1e21_V_per_m2": 3.52, "asymmetry": 0.14, "isotope": "2H", "quadrupole_coupling_size_MHz": 0.243, "highest_NQR_line_MHz": 0.191}, "H6": {"Vzz_1e21_V_per_m2": 1.93, "asymmetry": 0.08, "isotope": "2H", "quadrupole_coupling_size_MHz": 0.133, "highest_NQR_line_MHz": 0.102}, "H7": {"Vzz_1e21_V_per_m2": 1.73, "asymmetry": 0.11, "isotope": "2H", "quadrupole_coupling_size_MHz": 0.119, "highest_NQR_line_MHz": 0.093}, "H8": {"Vzz_1e21_V_per_m2": 2.44, "asymmetry": 0.08, "isotope": "2H", "quadrupole_coupling_size_MHz": 0.169, "highest_NQR_line_MHz": 0.13}, "H9": {"Vzz_1e21_V_per_m2": 3.22, "asymmetry": 0.14, "isotope": "2H", "quadrupole_coupling_size_MHz": 0.223, "highest_NQR_line_MHz": 0.175}, "N1": {"Vzz_1e21_V_per_m2": -8.94, "asymmetry": 0.45, "Vzz_axis": "at 54° to its shortest bond (to N)", "isotope": "14N", "quadrupole_coupling_size_MHz": 4.42, "highest_NQR_line_MHz": 3.81}, "N2": {"Vzz_1e21_V_per_m2": -8.32, "asymmetry": 0.23, "Vzz_axis": "at 63° to its shortest bond (to N)", "isotope": "14N", "quadrupole_coupling_size_MHz": 4.11, "highest_NQR_line_MHz": 3.32}, "N3": {"Vzz_1e21_V_per_m2": -8.77, "asymmetry": 0.5, "Vzz_axis": "at 54° to its shortest bond (to N)", "isotope": "14N", "quadrupole_coupling_size_MHz": 4.33, "highest_NQR_line_MHz": 3.79}, "N4": {"Vzz_1e21_V_per_m2": -11.1, "asymmetry": 0.97, "Vzz_axis": "at 62° to the line to its nearest atom, an H", "isotope": "14N", "quadrupole_coupling_size_MHz": 5.51, "highest_NQR_line_MHz": 5.46}, "N5": {"Vzz_1e21_V_per_m2": -7.81, "asymmetry": 0.39, "Vzz_axis": "at 63° to its shortest bond (to N)", "isotope": "14N", "quadrupole_coupling_size_MHz": 3.86, "highest_NQR_line_MHz": 3.28}, "N6": {"Vzz_1e21_V_per_m2": -10.3, "asymmetry": 0.8, "Vzz_axis": "at 64° to the line to its nearest atom, an H", "isotope": "14N", "quadrupole_coupling_size_MHz": 5.07, "highest_NQR_line_MHz": 4.82}, "N7": {"Vzz_1e21_V_per_m2": 6.79, "asymmetry": 0.14, "Vzz_axis": "towards a neighbouring N", "isotope": "14N", "quadrupole_coupling_size_MHz": 3.36, "highest_NQR_line_MHz": 2.64}, "N8": {"Vzz_1e21_V_per_m2": -10.6, "asymmetry": 0.21, "Vzz_axis": "at 60° to its shortest bond (to N)", "isotope": "14N", "quadrupole_coupling_size_MHz": 5.26, "highest_NQR_line_MHz": 4.23}, "N9": {"Vzz_1e21_V_per_m2": -10.3, "asymmetry": 0.79, "Vzz_axis": "at 66° to the line to its nearest atom, an H", "isotope": "14N", "quadrupole_coupling_size_MHz": 5.09, "highest_NQR_line_MHz": 4.82}}}, "ground_state": {"method": "r²SCAN+rVV10", "program": "dft", "energy_above_hull_meV_per_atom": 263, "magnetic_order": "none"}, "notes_on_the_results": {"notes": ["By Löwdin's projections, N4's p orbital along the axis of Vzz holds 1.76 electrons, and the two across it 1.17 each on average; N8's p orbital along the axis of Vzz holds 1.55 electrons, and the two across it 1.07 each on average; N9's p orbital along the axis of Vzz holds 1.71 electrons, and the two across it 1.19 each on average. These counts move charge from anions to cations, so they compare only between sites with like neighbours, and to about 0.03 electron. In our tests such counts followed large changes of a gradient, but not always those of about 10%.", "Where the asymmetry is near 1, Vzz's sign and axis say little.", "The remaining notes are on the crystal's structure and ground state.", "Its volume ends 6% smaller than in the measured structure from which it began. The calculation leaves out thermal and zero-point expansion.", "Learned potentials relaxed some other structures of this formula and put them higher, and DFT didn't calculate them, so one may still be lower."]}, "run_times": {"this_property": ["r²SCAN+rVV10 single point with electric field gradients (38 atoms, 144 k-points): 26 s on 16 vCPUs (Intel Xeon).", "r²SCAN+rVV10 single point (38 atoms, 144 k-points): 15 s on 16 vCPUs (AMD EPYC).", "Together these used 11 vCPU-minutes."]}}